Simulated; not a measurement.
{"formula": "K2Mg5Pb3", "space_group": "I4/mmm", "property": "Bader charges", "method": {"name": "r²SCAN, with Bader's analysis of the density", "program": "our DFT code", "known_error": "In our tests on over 100 crystals, our DFT code's and VASP's mean charges of an element differed by 0.01 e in the median, and by about 0.3 e at most, in perchlorates, where our DFT code's match a calculation with all the electrons."}, "notes": ["Sites are numbered by element in the order of the structure's list, and are given only where an element's atoms differ by 0.05 e or more.", "A Bader charge is not an oxidation state: in a salt it's usually smaller, and in an alloy it also counts how the atoms share the space.", "Our own script averages the atoms' charges, and gives any maximum of the density on a bond between two like atoms of a non-metal or metalloid to those atoms.", "Electrons between the atoms, as in an electride, count as an atom's unless the density has a maximum there.", "The values leave out spin–orbit coupling."], "values": {"mean_charges_e": {"K": 0.74, "Mg": 1.35, "Pb": -2.75}, "charges_of_unlike_sites_e": {"Mg1": 1.19, "Mg2": 1.39}, "mean_basin_volumes_Å3": {"K": 26.2, "Mg": 9.7, "Pb": 65.9}}, "structure": {"cell": {"a": 4.996, "c": 23.908}, "sites": [["K", "4e", 0, 0, 0.3021], ["Mg", "2a", 0, 0, 0], ["Mg", "8g", 0, 0.5, 0.0797], ["Pb", "2b", 0, 0, 0.5], ["Pb", "4e", 0, 0, 0.1439]], "relaxed_in": "r²SCAN", "starting_structure": "a calculated one, made by putting other elements into a structure from the Materials Project or the Crystallography Open Database and relaxing it with the learned potential PET-OMat"}, "ground_state": {"method": "r²SCAN", "program": "our DFT code", "energy_above_hull_meV_per_atom": 0, "magnetic_order": "none"}, "notes_on_the_results": {"notes": ["The remaining notes are on the crystal's structure and ground state.", "Spin–orbit coupling takes the ground state's density of states at the Fermi level from 0.34 to 0.17 per eV per atom."]}, "run_times": {"this_property": ["Our DFT code, r²SCAN single point with Bader charges (10 atoms, 392 k-points): 36 s on 4 vCPUs (Intel Xeon)."]}}